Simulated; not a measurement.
{"formula": "Ta2PtAl3", "space_group": "R-3m", "property": "plasma frequency and Fermi velocity", "method": {"name": "r²SCAN", "program": "The DFT code and BoltzTraP2 26.3.1", "known_error": "In our tests on 28 metals, its plasma frequencies missed the measured ones by 13% in the median and were mostly too high, most of all in the magnets Fe and FeSn, at 1.7 and 2.6 times the measured."}, "notes": ["BoltzTraP2 interpolated the bands from 231 irreducible k-points. The sums over the Fermi surface are at 300 K, without spin–orbit coupling. The plasma frequency is Drude's, unscreened. All electrons are taken to have one mean free path λ, which isn't calculated. Correlations that make electrons heavier are left out."], "caution": "The crystal's structure or ground state is in some doubt; see the notes after the results.", "structure": {"cell": {"a": 5.148, "c": 12.112}, "sites": [["Ta", "6c", 0, 0, 0.3795], ["Pt", "3a", 0, 0, 0], ["Al", "9d", 0.5, 0, 0.5]], "relaxed_in": "r²SCAN", "starting_structure": "a calculated one, made by putting other elements into a structure from the Materials Project or the Crystallography Open Database and relaxing it with the learned potential PET-OMat"}, "values": {"plasma_frequency_eV": 3.94, "rms_fermi_velocity_1e5_m_per_s": 4.84, "resistivity_times_mean_free_path_1e-16_ohm_m2": 16.1, "lowest_plasma_frequency_eV": 3.79, "highest_plasma_frequency_eV": 4.22, "resistivity_times_mean_free_path_along_best_axis_1e-16_ohm_m2": 15.1, "resistivity_times_mean_free_path_along_worst_axis_1e-16_ohm_m2": 16.7}, "ground_state": {"method": "r²SCAN", "program": "dft", "energy_above_hull_meV_per_atom": 25, "magnetic_order": "none"}, "notes_on_the_results": {"notes": ["The plasma frequency is 3.79 eV in the ab plane and 4.22 along c, with a root mean square of 3.94. On their own k-mesh, these sums have 0.39 states per eV and atom at the Fermi level.", "The resistivity times λ is 16.7 × 10⁻¹⁶ Ω m² in the ab plane and 15.1 along c, with a harmonic mean of 16.1.", "The remaining notes are on the crystal's structure and ground state.", "The crystal lies 25 meV per atom above another structure of this formula, one from OQMD in space group P6_3/mmc."]}, "run_times": {"this_property": ["r²SCAN single point with band energies, 3 runs (6 atoms, 8×8×8 k-mesh): from 10 s (bands at 85 k-points) to 14 s (bands at 320 k-points) on 4 vCPUs (AMD EPYC), summing to 38 s.", "BoltzTraP2, band interpolation and Boltzmann transport, 2 runs (6 atoms): 5 s (3 bands, 85 irreducible k-points) and 6 s (4 bands, 231 irreducible k-points) on 4 vCPUs (Intel Xeon).", "Together these used 3.3 vCPU-minutes."]}}